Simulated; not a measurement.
{"formula": "SnNS", "space_group": "P2_1/c", "property": "Seebeck coefficient against doping and temperature", "of": {"carriers": "electrons"}, "method": {"name": "Boltzmann equation at a constant relaxation time, on r²SCAN's bands with spin–orbit coupling and without rVV10", "program": "The DFT code and BoltzTraP2 26.3.1", "known_error": "In our only tests with gaps over 1 eV in r²SCAN, on three oxides and TiCoSb, whose gaps reach 2.2 eV, it fell short of all 14 measured coefficients, typically by a third. Our checks add no k-points between the lines that a note describes, so a value can occasionally be off by several times what they show, above all where many bands cross near an edge, as in a supercell."}, "notes": ["Each mass is that of one parabolic band with as many electrons and the same conductivity or Seebeck coefficient.", "While one sign of carrier conducts, the coefficient depends on how the relaxation time changes with energy, and not on its length. The second set of values has scattering in proportion to the density of states, which in doped crystals missed measurements by more, nearly always falling short, and sometimes had the wrong sign.", "Doping only moves the Fermi level in the static crystal's bands, which is crude at 10²¹ per cm³. Phonon drag and polarons are left out, and whether the crystal can be so doped or so heated isn't calculated.", "The remaining notes are on the crystal's structure and ground state.", "The gap in r²SCAN+rVV10 is typically 20 to 30% too narrow, by our tests."], "caution": "Some of these results are doubtful; see the notes after them.", "structure": {"cell": {"a": 9.331, "b": 4.037, "c": 8.149, "beta": 102.59}, "sites": [["Sn", "4e", 0.1607, 0.2479, 0.1648], ["N", "4e", 0.514, 0.0841, 0.0539], ["S", "4e", 0.1194, 0.7498, 0.4046]], "relaxed_in": "r²SCAN+rVV10", "starting_structure": "a calculated one from the Alexandria database"}, "values": {"net_doping_per_cm3": [1e+18, 1e+19, 1e+20, 1e+21], "seebeck_coefficient_microvolt_per_K": {"300 K": [-504, -307, -130, -47], "600 K": [-606, -409, -223, -95], "900 K": [-677, -479, -288, -132]}, "seebeck_coefficient_with_scattering_by_density_of_states_microvolt_per_K": {"300 K": [-464, -268, -82, -5], "600 K": [-540, -342, -151, -22], "900 K": [-594, -396, -203, -48]}, "seebeck_coefficient_by_axis_microvolt_per_K": {"best conducting": {"300 K": [-504, -307, -130, -47], "600 K": [-606, -408, -222, -95], "900 K": [-676, -478, -287, -131]}, "second": {"300 K": [-504, -307, -131, -47], "600 K": [-607, -410, -223, -95], "900 K": [-678, -480, -288, -132]}, "third": {"300 K": [-455, -263, null, null], "600 K": [null, null, null, null], "900 K": [null, null, null, null]}}, "conductivity_over_relaxation_time_1e18_per_ohm_m_s": {"300 K": [0.096, 0.96, 9.0, 68], "600 K": [0.085, 0.85, 8.1, 64], "900 K": [0.074, 0.74, 7.2, 59]}, "conductivity_over_relaxation_time_by_axis_1e18_per_ohm_m_s": {"best conducting": {"300 K": [0.15, 1.5, 14, 110], "600 K": [0.13, 1.3, 13, 100], "900 K": [0.12, 1.2, 11, 92]}, "second": {"300 K": [0.14, 1.3, 13, 97], "600 K": [0.12, 1.2, 12, 91], "900 K": [0.1, 1.0, 10, 83]}, "third": {"300 K": [0.00072, 0.0068, null, null], "600 K": [null, null, null, null], "900 K": [null, null, null, null]}}, "undoped_seebeck_coefficient_microvolt_per_K": {"900 K": -53}, "undoped_seebeck_coefficient_with_scattering_by_density_of_states_microvolt_per_K": {"900 K": -161}, "undoped_seebeck_coefficient_by_axis_microvolt_per_K": {"best conducting": {"900 K": -85}, "second": {"900 K": -20}, "third": {"900 K": null}}, "undoped_conductivity_over_relaxation_time_1e18_per_ohm_m_s": {"900 K": 0.00096}, "undoped_conductivity_over_relaxation_time_by_axis_1e18_per_ohm_m_s": {"best conducting": {"900 K": 0.0015}, "second": {"900 K": 0.0014}, "third": {"900 K": null}}, "undoped_carriers_of_each_sign_per_cm3": {"900 K": 6800000000000000.0}, "fermi_level_above_the_conduction_band_bottom_eV": {"300 K": [-0.09, -0.03, 0.06, 0.25], "600 K": [-0.24, -0.11, 0.02, 0.23], "900 K": [-0.41, -0.23, -0.04, 0.2]}, "conductivity_mass_in_electron_masses": {"300 K": [0.29, 0.29, 0.31, 0.42], "600 K": [0.33, 0.33, 0.35, 0.44], "900 K": [0.38, 0.38, 0.39, 0.48]}, "seebeck_mass_in_electron_masses": {"300 K": [1.1, 1.1, 1.1, 1.6], "600 K": [1.2, 1.2, 1.3, 1.7], "900 K": [1.4, 1.4, 1.4, 1.7]}, "highest_power_factor_over_relaxation_time_1e10_W_per_m_K2_s": {"300 K": 16, "600 K": 59, "900 K": 100}, "doping_at_that_power_factor_per_cm3": {"300 K": 3e+20, "600 K": 1e+21, "900 K": 1e+21}, "seebeck_coefficient_at_that_power_factor_microvolt_per_K": {"300 K": -84, "600 K": -95, "900 K": -132}, "with_a_coefficient_of_at_least_100_microvolt_per_K": {"highest_power_factor_over_relaxation_time_1e10_W_per_m_K2_s": {"300 K": 16, "600 K": 58}, "doping_at_that_power_factor_per_cm3": {"300 K": 2e+20, "600 K": 9e+20}, "seebeck_coefficient_at_that_power_factor_microvolt_per_K": {"300 K": -101, "600 K": -101}}, "gap_of_these_bands_eV": 1.62}, "ground_state": {"method": "r²SCAN+rVV10", "program": "dft", "energy_above_hull_meV_per_atom": 65, "magnetic_order": "none"}, "notes_on_the_results": {"notes": ["The bands have a gap of 1.62 eV, against a gap of 1.66 eV without spin–orbit coupling.", "Within 0.3 eV of their bottom, the conduction bands have minima at a point near k = (0.5, 0.4, 0) (2 valleys) and at a point near k = (0.4, 0, 0.23) (2 valleys, 0.09 eV higher). Here k is in the reciprocal axes of the conventional cell. Valleys with a barrier of under 15 meV between them count as one. Where two bands cross, the interpolation can make the crossing look like a valley.", "The sums count the calculated bands' states within 1.2 eV of the band edges, with BoltzTraP2's limit on the Fermi function's argument (fd._FD_XMAX) set to 60. For the second set, our script finds the mean squared velocity at each energy in bins of 0.005 meV, on up to eight randomly shifted k-meshes.", "BoltzTraP2 interpolated the bands from 2,218 k-points that symmetry leaves distinct, and misses further points near the edges by about 1 meV. The crystal's lattice planes lie up to 9.1 Å apart, so each k-point near a band edge was put on a line of 16 across the zone, at right angles to those planes. As a check, the sums were repeated with lines of half as many, and with a Fourier series that is smoother from one line to the next, each time with other random shifts. That changes the given tables of Seebeck coefficients and conductivities by 5% or less, with a coefficient's size taken as at least 86 μV/K and at most 500. Any that it changes by over 5%, or doesn't give, is null, as is an axis's coefficient wherever its conductivity is. So is any mass or power factor that rests on one, or itself changes by over 10%, or whose best doping isn't settled.", "The undoped values hang on the gap, and the coefficient above all on the assumption that electrons and holes have the same relaxation time. At 900 K they hold only for a perfect crystal, since a real one's defects can outnumber so few carriers. At 300 and 600 K so few carriers cross the gap that they aren't given.", "The values without an axis are for grains of all orientations side by side. In so low a symmetry the axes are the conductivity's principal ones, which are found anew at each doping and temperature. It can conduct under 5% as well along the third as it does at best, so the coefficient there is of little use.", "The highest power factor is sought among the dopings of 10¹⁷ to 10²¹ per cm³ that give the coefficient the carriers' own sign, and leave the Fermi level within 0.5 eV of the gap. At 600 and 900 K it is still rising at one of those limits. At 300 and 600 K its coefficient is under 100 μV/K in size, so the carriers' own conduction of heat would leave a poor thermoelectric."]}, "run_times": {"this_property": ["r²SCAN single point, 2 runs (12 atoms): 11 s (36 k-points) and 16 s (120 k-points) on 4 vCPUs (AMD EPYC).", "r²SCAN single point with band energies (12 atoms, 36 k-points, bands at 94 k-points): 16 s on 16 vCPUs (AMD EPYC).", "r²SCAN single point with band energies, 3 runs (12 atoms, 36 k-points): from 13 s (bands at 11 k-points) to 17 s (bands at 33 k-points) on 4 vCPUs (AMD EPYC), summing to 45 s.", "r²SCAN+SOC single point with band energies, 4 runs (12 atoms, 36 k-points): from 9 s (bands at 39 k-points) to 2.1 min (bands at 226 k-points) on 16 vCPUs, summing to 3.2 min.", "r²SCAN+SOC single point with band energies, 6 runs (12 atoms, 36 k-points): from 47 s (bands at 241 k-points) to 4.8 min (bands at 242 k-points) on 16 vCPUs (Intel Xeon), summing to 13 min.", "BoltzTraP2, band interpolation and Boltzmann transport, 3 runs (12 atoms, 11 bands): from 64 s (1,429 irreducible k-points) to 1.8 min (2,218 irreducible k-points) on 4 vCPUs (AMD EPYC), summing to 4.0 min.", "BoltzTraP2, band interpolation and search for valleys (12 atoms, 11 bands, 773 irreducible k-points): 20 s on 4 vCPUs (AMD EPYC).", "Together these used 4.8 vCPU-hours."]}}